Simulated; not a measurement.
{"formula": "Sc6BiAs2S3", "space_group": "C2/m", "property": "relaxed structure and formation energy", "method": {"name": "r²SCAN", "program": "dft", "known_error": "On compounds other than oxides and halides in our tests, it missed measured formation enthalpies by 0.06 eV per atom and volumes by 1.6% on average. Its competing phases and elements may have used any of our builds. Put on one zero, their energies agreed within 0.13 meV per atom in nine of ten, but about one magnetic run in fifty ended in another state."}, "notes": ["A learned potential took the relaxation's first steps, and DFT finished it. No distortion of lower symmetry was looked for, except any that an order of spins or orbitals brings, so the crystal may be unstable against one.", "The values with spin–orbit coupling rest on a further run, with no atom moved. All the others leave it out.", "The hull is built from a list of measured and predicted phases of these elements, in the same method. Most of those were relaxed by a learned potential and then loosely by DFT, which in a few left the potential's cell as it was.", "In our tests the cohesive energies of 22 transition metals missed by 0.4 eV per atom on average, and a compound carries its elements' errors in proportion.", "Without spin–orbit coupling, which lowers free atoms of Tl, Pb, Bi and Po, the cohesive energy is too high.", "The states at the Fermi level are averaged over about 0.1 eV.", "A label such as Sc1 counts that element's sites, in the structure's order.", "Our list of phases has no other structure of this formula, so none was compared."], "values": {"formation_energy_eV_per_atom": -1.687, "energy_above_hull_meV_per_atom": 61, "cohesive_energy_eV_per_atom": 5.11, "band_gap_eV": 0.0, "states_at_fermi_level_per_eV_per_atom": 0.39, "unenhanced_sommerfeld_coefficient_mJ_per_K2_per_mol_of_atoms": 0.92, "density_g_per_cm3": 4.98, "volume_Å3_per_atom": 20.14, "magnetic_order": "none", "formation_energy_with_spin_orbit_eV_per_atom": -1.685, "band_gap_with_spin_orbit_eV": 0.0, "states_at_fermi_level_with_spin_orbit_per_eV_per_atom": 0.4, "dimensions_of_bonding": 3, "is_polar": false, "nearest_neighbours_Å": {"Sc–S": 2.57, "Sc–As": 2.69, "Sc–Bi": 2.87}, "neighbours": {"Sc1": "3 As (1 at 2.69 and 2 at 2.71 Å) and 3 S (2 at 2.73 and 1 at 2.74 Å) [ScAs₃S₃ octahedron]", "Sc2": "3 S (1 at 2.59 and 2 at 2.75 Å), 2 As at 2.71 Å, 1 Bi at 2.87 Å and 4 Sc (2 at 3.67 and 2 at 3.72 Å)", "Sc3": "3 S (2 at 2.57 and 1 at 2.71 Å), 1 As at 2.73 Å, 2 Bi at 2.88 Å and 1 Sc at 3.43 Å [ScS₃As, with angles of 93, 96 and 171°]", "Bi": "6 Sc (2 at 2.87 and 4 at 2.88 Å) [octahedron, angles 83 to 97°]", "As": "6 Sc (1 at 2.69, 4 at 2.71 and 1 at 2.73 Å)", "S1": "6 Sc (4 at 2.57 and 2 at 2.74 Å)", "S2": "6 Sc at 2.59 to 2.75 Å"}, "shortest_distances_of_other_pairs_Å": {"Bi–Bi": 3.83}, "lowest_mixture_of_other_formulas": [{"formula": "Sc3As2S", "space_group": "Immm", "share_of_atoms": 0.5, "formation_energy_eV_per_atom": -1.797, "structure_is_from": "OQMD"}, {"formula": "ScS", "space_group": "P6_3/mmc", "share_of_atoms": 0.333, "formation_energy_eV_per_atom": -2.123, "structure_is_by_analogy": true}, {"formula": "ScBi", "space_group": "P6_3/mmc", "share_of_atoms": 0.167, "formation_energy_eV_per_atom": -0.85, "structure_is_from": "our own calculations"}], "energy_above_that_mixture_meV_per_atom": 61}, "structure": {"cell": {"a": 16.757, "b": 3.832, "c": 7.733, "beta": 103.21}, "sites": [["Sc", "4i", 0.1681, 0, 0.5829], ["Sc", "4i", 0.176, 0, 0.0919], ["Sc", "4i", 0.5004, 0, 0.2786], ["Bi", "2a", 0, 0, 0], ["As", "4i", 0.333, 0, 0.6659], ["S", "2c", 0, 0, 0.5], ["S", "4i", 0.3348, 0, 0.1679]], "relaxed_in": "r²SCAN", "before_relaxation": {"source": "a calculated one from the Alexandria database", "space_group": "C2/m", "cell": {"a": 16.831, "b": 3.829, "c": 7.758, "beta": 103.52}, "sites": [["Sc", "4i", 0.1683, 0, 0.5832], ["Sc", "4i", 0.1776, 0, 0.0895], ["Sc", "4i", 0.4994, 0, 0.2796], ["Bi", "2a", 0, 0, 0], ["As", "4i", 0.3336, 0, 0.6678], ["S", "2c", 0, 0, 0.5], ["S", "4i", 0.3355, 0, 0.1692]]}}, "notes_on_the_results": {"notes": ["Through its 3 As and 3 S, Sc1 shares edges with 12 Sc, and corners with 6 Sc (Sc–As/S–Sc 175 to 180°). Through its 2 As and 3 S, Sc2 shares edges with 8 Sc, and corners with 9 Sc (Sc–As/S–Sc 96 to 176°). Through its 1 As and 3 S, Sc3 shares edges with 5 Sc, and corners with 10 Sc (Sc–S/As–Sc 96 to 180°). That count leaves out Bi.", "The formation energy is relative to hcp Sc (ferromagnetic in r²SCAN, unlike the real metal; the moments lower that metal by about 40 meV per Sc atom), rhombohedral Bi, black As (not its usual form) and orthorhombic S₈.", "No lower state came from starting with parallel spins."]}, "run_times": {"relaxation_and_ground_state": ["The learned potential PET-MAD, first guess at the structure, which DFT may not use (12 atoms): 11 s on 4 vCPUs (AMD EPYC).", "r²SCAN single point, 2 runs (12 atoms): 15 s (36 k-points, spin-polarised) and 15 s (162 k-points, light settings) on 4 vCPUs (AMD EPYC).", "r²SCAN single point, 3 runs (12 atoms): from 10 s (392 k-points) to 11 s (162 k-points, spin-polarised, light settings) on 16 vCPUs (AMD EPYC), summing to 31 s.", "r²SCAN relaxation (12 atoms, 160 k-points, 4 steps): 13 s on 16 vCPUs (AMD EPYC).", "r²SCAN single point with band energies (12 atoms, 200 k-points, bands at 282 k-points): 15 s on 16 vCPUs (AMD EPYC).", "r²SCAN single point with density of states (12 atoms, 96 k-points, 768-point k-mesh for the density of states): 17 s on 16 vCPUs (AMD EPYC).", "r²SCAN+SOC single point with density of states (12 atoms, 96 k-points, 768-point k-mesh for the density of states): 46 s on 16 vCPUs (AMD EPYC).", "Together these used 35 vCPU-minutes."]}}